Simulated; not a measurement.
{"formula": "Sr2Cu2HfS5", "space_group": "C2/m", "property": "lattice thermal conductivity", "of": {"temperature_K": 600}, "method": {"name": "the phonons' Boltzmann equation with three-phonon, four-phonon and isotope scattering, and wave-like tunnelling between branches, on forces from r²SCAN", "program": "The DFT code, phono3py 4.13 and FourPhonon 1.3, with our own scripts for the force constants", "known_error": "In our tests near 300 K, some in PBEsol, crystals that were too anharmonic for this method or had imaginary modes came out at 0.3 to 4 times the measured value."}, "notes": ["The crystal is taken as perfectly ordered, and any mixing of its elements on one kind of site, as in a solid solution, would usually lower the conductivity, and greatly if their masses differ widely.", "An element's sites are numbered in the order in which the structure lists them.", "Wavevectors q are in the reciprocal axes of the conventional cell.", "The values leave out spin–orbit coupling.", "The remaining notes are on the crystal's structure and ground state.", "r²SCAN puts Cu's and Ag's filled d levels too high, so such a compound's gap is typically 0.6 to 1.1 eV too narrow, and can close."], "caution": "Some of these results are doubtful; see the notes after them.", "structure": {"cell": {"a": 13.05, "b": 3.863, "c": 9.147, "beta": 116.62}, "sites": [["Sr", "4i", 0.1737, 0, 0.7039], ["Cu", "4i", 0.4434, 0, 0.7055], ["Hf", "2a", 0, 0, 0], ["S", "2d", 0, 0.5, 0.5], ["S", "4i", 0.1532, 0, 0.2974], ["S", "4i", 0.3863, 0, 0.0558]], "relaxed_in": "r²SCAN", "starting_structure": "a calculated one, made by putting other elements into a structure from the Materials Project or the Crystallography Open Database and relaxing it with the learned potential PET-OMat"}, "values": {"conductivity_W_per_m_K": null}, "ground_state": {"method": "r²SCAN", "program": "dft", "energy_above_hull_meV_per_atom": 0, "magnetic_order": "none"}, "notes_on_the_results": {"notes": ["The conductivity isn't settled, since in displacements as large as thermal motion's at 600 K the cubic forces are 30.9% of the harmonic ones, and we trust force constants of the lattice at rest only up to 30%. The fitted force constants give no imaginary phonon.", "Its phonons' widths are on average 10.1% of their frequencies, where we trust this perturbation theory only up to 8%. The solution itself came to 0.92 W/(m K), as a mean over directions. That and the figures below may be far off, and count as no values. In our tests, crystals that were too anharmonic mostly came out at 0.4 to 0.9 times their measured conductivities, but CuI at 4 times. The force constants were fitted to the forces in 142 randomly displaced supercells, with Born charges found by perturbation theory with r²SCAN.", "By direction, the solution came to 0.71 W/(m K) along a, 1.42 along b and 0.62 along c.", "The heat capacity is 1.97 MJ/(m³ K). In displacements as large as classical thermal motion's, the cubic forces are 31% of the harmonic ones. The strongest bonds set that figure, which says little of a loosely held atom. Over all the modes, most of which carry little heat, the phonons' widths are on average 10.1% of their frequencies. Four-phonon collisions make 24% of the scattering of those that carry the heat.", "Half of the heat is carried by phonons below 45 cm⁻¹, and nine tenths below 119, in a spectrum that reaches 343. Half is carried by free paths of over 5.3 nm, in modes that hold 1.1% of the heat capacity. Half is carried by phonons that are faster than 2.1 km/s, and half by those that live longer than 2.5 ps. These medians follow whichever modes still carry the heat, so more scattering can raise them. Those figures are of the mean over directions. In the worst one, half of the heat is carried by modes that hold 0.17% of the heat capacity, and the carriers' velocities have a median component that way of 1.6 km/s, and their lifetimes a median of 5.4 ps. In the best, those are 1.8%, 1.6 km/s and 2.0 ps.", "By frequency, in steps of 20 cm⁻¹ from zero, the shares of the heat are 11, 34, 15, 18, 9, 4, 2, 2 and 1%, with 5% above 180. By branch, counted from the lowest at each wavevector, the first 6 carry 19, 24, 19, 7, 6 and 5%, and the other 24 together 20%.", "These are the 8 modes with the largest shares of the heat on this mesh of 1,050 wavevectors, each with its number of equivalent wavevectors, its frequency, speed and lifetime, and their joint share: branch 3 at q = (0, 0, 1/7), ×2, 24 cm⁻¹, 4.0 km/s, 14 ps, 2.4%; branch 2 at q = (1/5, 1/15, −1/7), ×4, 23 cm⁻¹, 2.7 km/s, 17 ps, 2.3%; branch 3 at q = (1/5, 0, 0), ×2, 25 cm⁻¹, 4.2 km/s, 11 ps, 2.0%; branch 3 at q = (1/5, 0, −1/7), ×2, 27 cm⁻¹, 4.3 km/s, 9.0 ps, 1.8%; branch 2 at q = (1/5, 1/15, 0), ×4, 22 cm⁻¹, 2.6 km/s, 14 ps, 1.8%; branch 2 at q = (0, 1/15, 0), ×2, 17 cm⁻¹, 3.0 km/s, 17 ps, 1.8%; branch 3 at q = (0, 1/15, 0), ×2, 30 cm⁻¹, 5.1 km/s, 5.1 ps, 1.5%; branch 2 at q = (0, 1/15, 1/7), ×4, 22 cm⁻¹, 2.7 km/s, 11 ps, 1.5%. The modes nearest Γ also stand for the longer waves that the mesh misses, so their shares, and those of the lowest frequencies, depend on the mesh. The four-phonon rates are sampled at random, so the lifetime and share of a mode that is scattered mostly that way can be far off.", "It would be 28% higher without four-phonon scattering, the same with one isotope of each element, and 2% lower by relaxation times, which treat every collision as resisting the flow. Tunnelling between modes gives 29% of it, or 0.27 W/(m K), which is left out of the shares of the heat above. Our own correction for the longest sound waves, which phono3py's mesh samples poorly, gives 9% of the conductivity. In grains of 100 nm, whose walls scatter every phonon, it is 0.83 W/(m K), or 90% as much. That includes 0.27 W/(m K) of tunnelling, which was calculated again with the walls' scattering added to the modes' widths. Of the heat in those grains, tunnelling aside, half is carried below 54 cm⁻¹ and nine tenths below 128, and the lowest three branches carry 57%. With tunnelling, the conductivity within such a grain is 0.63 W/(m K) along a, 1.32 along b and 0.54 along c. Tunnelling isn't calculated again for the mean values without four-phonon scattering and with one isotope of each element, but is held at 0.27 W/(m K).", "By the fitted force constants, the lowest optical mode at Γ is 48 cm⁻¹, moving the atoms mostly along b, with 63% of its kinetic energy on Hf, 20% on Cu and 11% on Sr; and the lowest mode of the waves that double the cell, at q = (0, 0, 1/2), is 36 cm⁻¹, moving the atoms mostly along b, with 82% of its kinetic energy on Hf and 13% on S (11% on S3). Under 40 cm⁻¹ the fit can be off by tens of cm⁻¹, and can hide a weak instability. A mode can be low because its atoms are heavy, so these shares needn't show which atom is held most loosely.", "At 600 K its phonons are strongly damped. Heat then also shifts their frequencies, which is left out, and can change the value by a third or more.", "A separate calculation of its harmonic spectrum, by frozen waves, found no imaginary mode at its own wavevectors."]}, "run_times": {"this_property": ["Drawing of randomly displaced supercells: 2 s on 4 vCPUs (AMD EPYC).", "r²SCAN single point, 146 runs: from 13 s (40 atoms, 24 k-points) to 60 s (50 atoms, 40 k-points) on 16 vCPUs, summing to 60 min.", "r²SCAN DFPT permittivity and Born charges with their ground state (10 atoms, 200 k-points, further k-points of its own for the field's response): 2.1 min on 16 vCPUs (AMD EPYC).", "phono3py and FourPhonon, phonon Boltzmann transport with three-phonon scattering and randomly sampled four-phonon processes, after a fit of force constants to given forces (10 atoms, 1,050 three-phonon q-points): 6.3 min on 16 vCPUs (Intel Xeon).", "Together these used 18 vCPU-hours."]}}